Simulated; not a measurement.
{"material": "Ag(001) on ZrO₂(110) (polar orthorhombic hafnia structure)", "family": "metal films on oxides and halides", "design": {"metal": "Ag(001)", "substrate": "o-ZrO2(110)"}, "interface": "Ag(001) on ZrO₂(110) (polar orthorhombic hafnia structure)", "metal_structure": "fcc", "model": "A clean film on a clean face, at 0 K. It is strained to a common cell with at least six of its atoms to a layer, and never to a smaller one or a multiple of that, even where the two lattices match, so it usually meets the face at many different sites. The work of adhesion is the work to part them, or twice the metal's surface energy if that is less. The contact angle follows from it by the Young–Dupré equation.", "method": "r²SCAN+rVV10 with PAW at 450 eV, in the DFT code. The learned potential PET-MAD searched for the face's reconstruction and the film's placing, and DFT relaxed the lowest that it found, with the ceramic's lower half held and the film's outer layers rigid. There is no dipole correction. Each material's crystal and surface energy, and an insulator's band edges, were calculated once beforehand, and aren't among this design's timed runs.", "check_against_measurements": {"summary": "The work of adhesion was compared with published wetting, mostly read at second hand (Harding 1970, Ogino 1973, Li 1992, Gladkikh 2015, and others). Nearly all is of liquid drops, whose works were divided by 0.78, the median ratio of the liquids' measured tensions to the calculated surface energies. On 46 pairs, changes were 0.73 J/m² off, against 0.84 for predicting none, but changes of substrate alone were no better than predicting none, and Fe, Co and Ni on silica came out about 1 J/m² too low. So the least change is supported only for a change of metal. A single contact angle, fitted to all pairs, does better, at 0.60. Pairs that reacted in the laboratory were left out, though some are allowed here, such as Ti on MgO. The angle was not scored, and the height and the barrier are unchecked. Three pairs that were found later, on Y₂O₃ and BaTiO₃, were missed by 0.4 to 0.6 J/m², and leave those figures nearly as they are. Only 16 of the listed crystals were compared, so the rest are unchecked, as are films of Sb, Bi and compounds.", "properties": {"work of adhesion": {"bar": "missed, with an error in a change of 0.73 J/m² where at most 0.45 was allowed, and 73% of signs right where 80% were needed", "least_change_taken_as_resolved": "0.8 J/m²"}}, "failed": {"a work of adhesion's change between two substrates": "an error in a change of 0.68 J/m², against a bar of 0.45 and 0.60 for predicting no change"}}, "work_of_adhesion_J_per_m2": 0.99, "work_to_part_J_per_m2": 0.99, "work_to_part_before_sides_relax_J_per_m2": 1.09, "work_to_part_by_PET_MAD_J_per_m2": 0.63, "given_back_as_sides_relax_J_per_m2": {"film": 0.03, "ceramic": 0.07}, "contact_angle_degrees": 104, "metal_surface_energy_J_per_m2": 1.29, "ceramic_surface_energy_mean_of_both_faces_J_per_m2": 1.87, "first_layer_above_highest_ceramic_atom_angstrom": 2.29, "first_layer_to_nearest_ceramic_atom": {"Ag–O": {"least_angstrom": 2.28, "mean_angstrom": 2.77, "film_atoms": 9, "film_atoms_near_the_least": 4, "near_means_within_angstrom": 0.35}, "Ag–Zr": {"least_angstrom": 2.96, "mean_angstrom": 3.25, "film_atoms": 9, "film_atoms_near_the_least": 5, "near_means_within_angstrom": 0.35}}, "in_the_top_angstrom_of_a_cell_of_the_bare_face": "4 O and 2 Zr", "area_angstrom2": 74.3, "film_principal_strains": [0.0306, -0.0353], "angle_as_laid_between_film_shortest_in_plane_bond_and_face_shortest_repeat_degrees": 35.7, "k_mesh": [3, 3, 1], "electron_barrier_with_HSE06_edges_eV": 2.2, "ceramic_HSE06_gap_on_its_mesh_eV": 5.52, "barrier_range_over_the_middle_atoms_eV": 0.24, "barrier_definition": "The bulk's HSE06 conduction edge, lined up on the electrostatic potential at the slab's middle atoms, less the slab's r²SCAN+rVV10 Fermi level. The range is the span of those atoms' line-ups. That span is between single sites of a thin, relaxed slab, and isn't the mean's error. In 173 test designs the innermost atoms alone moved the mean by at most about 0.25 eV.", "bulk_HSE06_and_r2SCAN_edges_seconds_on_16_CPUs": 137, "crystals": ["ZrO₂ is indexed in Pca21, with a = 5.271 Å, b = 5.061 Å, c = 5.084 Å, as DFT relaxed it. It started from the Materials Project's entry mp-556605, which PET-MAD relaxed first."], "structure_relaxed_by_PET_MAD": {"cell_angstrom": [[-7.308, 5.084, 0.0], [-7.308, -5.084, 0.0], [0.0, 0.0, 29.015]], "elements": ["O", "O", "O", "O", "O", "O", "Zr", "Zr", "Zr", "Zr", "O", "O", "O", "O", "Zr", "Zr", "Zr", "Zr", "O", "O", "O", "O", "O", "O", "O", "O", "O", "O", "O", "O", "Zr", "Zr", "Zr", "Zr", "O", "O", "O", "O", "Zr", "Zr", "Zr", "Zr", "O", "O", "O", "O", "O", "O", "O", "O", "O", "O", "O", "O", "Zr", "Zr", "Zr", "Zr", "O", "O", "O", "O", "Zr", "Zr", "Zr", "Zr", "O", "O", "O", "O", "O", "O", "Ag", "Ag", "Ag", "Ag", "Ag", "Ag", "Ag", "Ag", "Ag", "Ag", "Ag", "Ag", "Ag", "Ag", "Ag", "Ag", "Ag", "Ag", "Ag", "Ag", "Ag", "Ag", "Ag", "Ag", "Ag", "Ag", "Ag", "Ag", "Ag", "Ag", "Ag", "Ag", "Ag", "Ag", "Ag", "Ag"], "positions_angstrom": [[-2.486, 1.207, 5.5], [-9.794, 1.207, 5.5], [-6.895, 3.432, 5.522], [-6.895, -1.652, 5.522], [-9.684, -1.245, 5.686], [-2.376, -1.245, 5.686], [-4.077, 0.016, 5.941], [-11.385, 0.016, 5.941], [-0.707, -0.075, 5.969], [-8.015, -0.075, 5.969], [-5.995, 0.846, 6.035], [-13.302, 0.846, 6.035], [-11.787, -1.805, 6.818], [-4.48, -1.805, 6.818], [-9.81, -2.55, 7.251], [-9.81, 2.534, 7.251], [-6.332, 2.565, 7.267], [-6.332, -2.519, 7.267], [-8.114, -3.813, 7.598], [-8.114, 1.271, 7.598], [-3.681, 0.742, 7.717], [-10.989, 0.742, 7.717], [-8.056, -1.252, 7.718], [-8.056, 3.832, 7.718], [-5.965, 1.264, 9.092], [-5.965, -3.821, 9.092], [-10.411, -1.83, 9.13], [-3.103, -1.83, 9.13], [-5.863, 3.813, 9.201], [-5.863, -1.271, 9.201], [-0.378, 0.022, 9.422], [-7.686, 0.022, 9.422], [-4.197, -0.018, 9.591], [-11.505, -0.018, 9.591], [-2.206, 0.711, 10.001], [-9.514, 0.711, 10.001], [-7.995, -1.82, 10.493], [-7.992, 3.261, 10.49], [-6.019, 2.534, 10.881], [-6.018, -2.553, 10.88], [-9.831, -2.528, 11.03], [-9.832, 2.553, 11.027], [-4.359, 1.26, 11.27], [-11.669, 1.26, 11.27], [-7.111, 0.724, 11.344], [-7.108, -4.366, 11.346], [-11.553, -1.283, 11.381], [-4.253, -1.287, 11.373], [-2.185, 1.276, 12.743], [-9.502, 1.275, 12.744], [-6.529, 3.278, 12.788], [-6.544, -1.812, 12.784], [-9.402, -1.288, 12.865], [-2.091, -1.282, 12.848], [-3.884, -0.004, 13.133], [-11.191, 0.002, 13.161], [-0.395, -0.029, 13.175], [-7.71, -0.031, 13.168], [-5.705, 0.705, 13.69], [-13.011, 0.707, 13.706], [-11.51, -1.771, 14.382], [-4.21, -1.786, 14.347], [-9.524, -2.623, 14.508], [-9.529, 2.468, 14.501], [-6.135, 2.506, 14.606], [-6.141, -2.559, 14.607], [-7.838, -3.801, 14.739], [-7.841, 1.277, 14.726], [-3.24, 0.748, 14.96], [-10.527, 0.764, 14.995], [-7.789, -1.339, 14.996], [-7.792, 3.735, 14.975], [-3.097, 0.21, 17.199], [-5.514, 1.872, 17.457], [-7.066, -0.386, 17.204], [-8.721, -2.634, 17.465], [-7.942, 3.56, 17.326], [-9.585, 1.242, 17.34], [-11.222, -1.001, 17.203], [-4.667, -2.096, 17.326], [-13.601, 0.744, 17.353], [-1.043, 0.436, 19.381], [-3.457, 2.146, 19.389], [-5.071, -0.128, 19.376], [-6.694, -2.361, 19.399], [-5.919, 3.857, 19.404], [-7.56, 1.566, 19.362], [-9.162, -0.669, 19.386], [-9.96, 3.296, 19.336], [-11.569, 0.998, 19.377], [-3.062, 0.168, 21.477], [-5.498, 1.863, 21.477], [-7.122, -0.397, 21.477], [-8.746, -2.656, 21.477], [-7.934, 3.558, 21.477], [-9.558, 1.298, 21.477], [-11.182, -0.962, 21.477], [-4.686, -2.092, 21.477], [-13.618, 0.733, 21.477], [-1.032, 0.451, 23.515], [-3.468, 2.146, 23.515], [-5.092, -0.114, 23.515], [-6.716, -2.374, 23.515], [-5.904, 3.84, 23.515], [-7.528, 1.58, 23.515], [-9.152, -0.679, 23.515], [-9.964, 3.275, 23.515], [-11.588, 1.016, 23.515]]}, "structure_relaxed_by_DFT": {"cell_angstrom": [[-7.308, 5.084, 0.0], [-7.308, -5.084, 0.0], [0.0, 0.0, 29.015]], "elements": ["O", "O", "O", "O", "O", "O", "Zr", "Zr", "Zr", "Zr", "O", "O", "O", "O", "Zr", "Zr", "Zr", "Zr", "O", "O", "O", "O", "O", "O", "O", "O", "O", "O", "O", "O", "Zr", "Zr", "Zr", "Zr", "O", "O", "O", "O", "Zr", "Zr", "Zr", "Zr", "O", "O", "O", "O", "O", "O", "O", "O", "O", "O", "O", "O", "Zr", "Zr", "Zr", "Zr", "O", "O", "O", "O", "Zr", "Zr", "Zr", "Zr", "O", "O", "O", "O", "O", "O", "Ag", "Ag", "Ag", "Ag", "Ag", "Ag", "Ag", "Ag", "Ag", "Ag", "Ag", "Ag", "Ag", "Ag", "Ag", "Ag", "Ag", "Ag", "Ag", "Ag", "Ag", "Ag", "Ag", "Ag", "Ag", "Ag", "Ag", "Ag", "Ag", "Ag", "Ag", "Ag", "Ag", "Ag", "Ag", "Ag"], "positions_angstrom": [[-2.486, 1.207, 5.5], [-9.794, 1.207, 5.5], [-6.895, 3.432, 5.522], [-6.895, -1.652, 5.522], [-9.684, -1.245, 5.686], [-2.376, -1.245, 5.686], [-4.077, 0.016, 5.941], [-11.385, 0.016, 5.941], [-0.707, -0.075, 5.969], [-8.015, -0.075, 5.969], [-5.995, 0.846, 6.035], [-13.302, 0.846, 6.035], [-11.787, -1.805, 6.818], [-4.48, -1.805, 6.818], [-9.81, -2.55, 7.251], [-9.81, 2.534, 7.251], [-6.332, 2.565, 7.267], [-6.332, -2.519, 7.267], [-8.114, -3.813, 7.598], [-8.114, 1.271, 7.598], [-3.681, 0.742, 7.717], [-10.989, 0.742, 7.717], [-8.056, -1.252, 7.718], [-8.056, 3.832, 7.718], [-5.965, 1.264, 9.092], [-5.965, -3.821, 9.092], [-10.411, -1.83, 9.13], [-3.103, -1.83, 9.13], [-5.863, 3.813, 9.201], [-5.863, -1.271, 9.201], [-0.378, 0.022, 9.422], [-7.686, 0.022, 9.422], [-4.197, -0.018, 9.591], [-11.505, -0.018, 9.591], [-2.206, 0.711, 10.001], [-9.514, 0.711, 10.001], [-7.997, -1.822, 10.478], [-7.994, 3.254, 10.467], [-6.022, 2.537, 10.887], [-6.021, -2.552, 10.887], [-9.829, -2.525, 11.042], [-9.829, 2.556, 11.034], [-4.36, 1.267, 11.259], [-11.671, 1.266, 11.259], [-7.11, 0.725, 11.332], [-7.111, -4.363, 11.333], [-11.543, -1.278, 11.372], [-4.244, -1.281, 11.362], [-2.18, 1.282, 12.736], [-9.499, 1.276, 12.73], [-6.514, 3.297, 12.766], [-6.521, -1.798, 12.766], [-9.389, -1.285, 12.862], [-2.075, -1.277, 12.826], [-3.883, -0.002, 13.13], [-11.189, 0.004, 13.165], [-0.392, -0.013, 13.185], [-7.702, -0.025, 13.175], [-5.703, 0.722, 13.674], [-13.014, 0.719, 13.691], [-11.503, -1.761, 14.367], [-4.194, -1.772, 14.32], [-9.526, -2.609, 14.516], [-9.522, 2.484, 14.486], [-6.127, 2.511, 14.586], [-6.125, -2.558, 14.598], [-7.835, -3.79, 14.75], [-7.839, 1.288, 14.722], [-3.239, 0.76, 14.937], [-10.533, 0.779, 14.972], [-7.752, -1.322, 14.974], [-7.781, 3.747, 14.945], [-3.108, 0.18, 17.143], [-5.519, 1.834, 17.401], [-7.115, -0.406, 17.147], [-8.762, -2.658, 17.411], [-7.968, 3.549, 17.259], [-9.627, 1.233, 17.251], [-11.229, -1.032, 17.16], [-4.697, -2.101, 17.277], [-13.612, 0.726, 17.288], [-1.059, 0.419, 19.307], [-3.473, 2.131, 19.323], [-5.101, -0.144, 19.302], [-6.716, -2.379, 19.312], [-5.934, 3.84, 19.307], [-7.583, 1.554, 19.279], [-9.186, -0.677, 19.295], [-9.976, 3.272, 19.243], [-11.596, 0.983, 19.308], [-3.077, 0.156, 21.364], [-5.513, 1.851, 21.364], [-7.137, -0.409, 21.364], [-8.761, -2.669, 21.364], [-7.949, 3.546, 21.364], [-9.573, 1.286, 21.364], [-11.197, -0.974, 21.364], [-4.701, -2.104, 21.364], [-13.632, 0.721, 21.364], [-1.047, 0.438, 23.402], [-3.483, 2.133, 23.402], [-5.107, -0.126, 23.402], [-6.731, -2.386, 23.402], [-5.919, 3.828, 23.402], [-7.543, 1.568, 23.402], [-9.167, -0.691, 23.402], [-9.979, 3.263, 23.402], [-11.602, 1.003, 23.402]]}, "run_times": ["search of a film's placings with PET-MAD (108 atoms): 97 s on 16 vCPUs (AMD EPYC).", "r²SCAN+rVV10 relaxation of a slab, 5 runs (36 to 108 atoms): 42 to 249 s each on 16 vCPUs (AMD EPYC, Intel Xeon).", "r²SCAN+rVV10 levels of a slab (108 atoms): 57 s on 16 vCPUs (AMD EPYC)."]}